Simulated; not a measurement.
{"formula": "Ca2MgTeO6", "space_group": "C2/m", "property": "relaxed structure and formation energy", "method": {"name": "r²SCAN", "program": "dft", "known_error": "On oxides and halides in our tests, it missed measured formation enthalpies by 0.07 eV per atom and volumes by 1% on average. Its competing phases and elements may have used any of our builds. Put on one zero, their energies agreed within 0.13 meV per atom in nine of ten, but about one magnetic run in fifty ended in another state."}, "notes": ["A learned potential took the relaxation's first steps, and DFT finished it. No distortion of lower symmetry was looked for, except any that an order of spins or orbitals brings, so the crystal may be unstable against one.", "The values with spin–orbit coupling rest on a further run, with no atom moved. All the others leave it out.", "The hull is built from a list of measured and predicted phases of these elements, in the same method. Most of those were relaxed by a learned potential and then loosely by DFT, which in a few left the potential's cell as it was.", "A label such as O1 counts that element's sites, in the structure's order.", "The formation energy is relative to fcc Ca, hcp Mg, trigonal Te and O₂ molecules.", "The gap in r²SCAN is typically 20 to 30% too narrow, by our tests."], "structure": {"cell": {"a": 9.478, "b": 5.489, "c": 5.502, "beta": 125.11}, "sites": [["Ca", "4i", 0.249, 0, 0.7338], ["Mg", "2a", 0, 0, 0], ["Te", "2d", 0, 0.5, 0.5], ["O", "4i", 0.2618, 0, 0.1683], ["O", "8j", 0.0517, 0.2562, 0.3126]], "relaxed_in": "r²SCAN", "before_relaxation": {"source": "a calculated one, made by putting other elements into a structure from the Materials Project or the Crystallography Open Database and relaxing it with the learned potential PET-OMat", "space_group": "C2/m", "cell": {"a": 9.611, "b": 5.566, "c": 5.569, "beta": 125.14}, "sites": [["Ca", "4i", 0.2496, 0, 0.7318], ["Mg", "2a", 0, 0, 0], ["Te", "2d", 0, 0.5, 0.5], ["O", "4i", 0.2623, 0, 0.1647], ["O", "8j", 0.0542, 0.2562, 0.3153]]}}, "values": {"formation_energy_eV_per_atom": -2.531, "energy_above_hull_meV_per_atom": 19, "cohesive_energy_eV_per_atom": 5.05, "band_gap_eV": 3.96, "gap_is_direct": false, "least_direct_gap_eV": 4.1, "density_g_per_cm3": 4.65, "volume_Å3_per_atom": 11.71, "magnetic_order": "none", "formation_energy_with_spin_orbit_eV_per_atom": -2.524, "band_gap_with_spin_orbit_eV": 3.97, "least_direct_gap_with_spin_orbit_eV": 4.1, "dimensions_of_bonding": 3, "is_polar": false, "nearest_neighbours_Å": {"Te–O": 1.92, "Mg–O": 2.05, "Ca–O": 2.32}, "neighbours": {"Ca": "12 O (5 at 2.32 to 2.45 and 7 at 2.81 to 3.18 Å) [distorted CaO₁₂ cuboctahedron]", "Mg": "6 O (4 at 2.05 and 2 at 2.09 Å) [MgO₆ octahedron, angles 87 to 93°]", "Te": "6 O at 1.92 Å [TeO₆ octahedron]", "O1": "1 Te at 1.92 Å, 1 Mg at 2.09 Å and 3 Ca (1 at 2.32 and 2 at 2.81 Å)", "O2": "1 Te at 1.92 Å, 1 Mg at 2.05 Å and 4 Ca (2 at 2.42 to 2.45 and 2 at 3.05 to 3.11 Å)"}, "shortest_distances_of_other_pairs_Å": {"Ca–Te": 3.29, "Ca–Mg": 3.3, "Ca–Ca": 3.77}, "lowest_mixture_of_other_formulas": [{"formula": "Ca3TeO6", "space_group": "R-3", "share_of_atoms": 0.667, "formation_energy_eV_per_atom": -2.62, "structure_is_by_analogy": true}, {"formula": "Mg3TeO6", "space_group": "R-3", "share_of_atoms": 0.333, "formation_energy_eV_per_atom": -2.336, "structure_is_from": "the Materials Project"}], "energy_above_that_mixture_meV_per_atom": -5}, "notes_on_the_results": {"notes": ["Through its 12 O, Ca shares faces with 6 Ca, 4 Mg and 4 Te, and corners with 12 Ca. Through its 6 O, Mg shares faces with 8 Ca, and corners with 6 Te. Through its 6 O, Te shares faces with 8 Ca, and corners with 6 Mg.", "The crystal lies 19 meV per atom above another structure of this formula, one from Alexandria in space group P2_1/c. That structure has a formation energy of −2.550 eV per atom and 11.7 Å³ per atom, and is listed with 20 atoms in its primitive cell. On its own mesh of k-points, that structure's gap is 4.1 eV in r²SCAN.", "No moments survive from a start with parallel spins.", "The band gap is indirect, from the zone-boundary point k = (1, 0, 0) to Γ. The least direct gap lies at Γ. Here k is in the reciprocal axes of the conventional cell."]}, "run_times": {"relaxation_and_ground_state": ["The learned potential PET-MAD, first guess at the structure, which DFT may not use (10 atoms): 17 s on 4 vCPUs (Intel Xeon).", "r²SCAN single point, 3 runs (10 atoms): from 4 s (48 k-points) to 20 s (7×7×7 k-mesh) on 4 vCPUs, summing to 31 s.", "r²SCAN relaxation (10 atoms, 72 k-points, 5 steps): 7 s on 4 vCPUs (Intel Xeon Gold 6455B).", "r²SCAN single point with band energies, 3 runs (10 atoms, 72 k-points): from 6 s (bands at 20 k-points) to 19 s (bands at 143 k-points) on 4 vCPUs (Intel Xeon), summing to 32 s.", "r²SCAN+SOC single point with band energies (10 atoms, 48 k-points, bands at 10 k-points): 23 s on 4 vCPUs (Intel Xeon Platinum 8259CL).", "Together these used 7.3 vCPU-minutes."]}}